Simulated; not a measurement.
{"material": "amorphous Ga₁₉Se₈₁", "family": "selector and phase-change alloys", "design": {"base": "Se", "second": "Ga", "second_percent": 19, "third": null, "third_percent": 0, "fourth": null, "fourth_percent": 0}, "nominal_atomic_percent": {"Ga": 19.0, "Se": 81.0}, "method": "One cell of this glass. A learned potential (a NEP) made a melt of about 100 atoms at 1400 K. The DFT code then cooled it on r²SCAN+rVV10's own forces, from 1200 to 300 K at 14 K/ps under 0.3 GPa, at Γ, with large-core PAW datasets, a cutoff of 300 eV, a smearing of 0.15 eV, steps of 10 fs and a loose convergence of the electrons. It then relaxed the atoms and the volume at 0 K, with its usual datasets. One cell's values scatter about the glass's. The load was chosen to bring six trial glasses near their measured densities when a learned potential cooled them. So fast a quench leaves more disorder than a real glass has, and the composition may really crystallise or unmix. The DFT code calculated the cells in r²SCAN+rVV10 at Γ, without spin. A cell counts as relaxed if no force is over 0.15 eV/Å. A learned potential proposes how the ions follow a strain or a field, and directions in which it slides are pinned. That can leave one cell's modulus a fifth too high. The moduli are Voigt's averages, an upper bound. Neighbours are counted within 0.4 Å of the sum of their covalent radii but not across four-membered rings, and their means are over the atoms. The mean bond length averages each kind of bond's median. The formation energy is from the elements' crystals, in the same build and at the same cutoff but on their own k-meshes, with no correction. The electrons' responses are plain r²SCAN's. ε∞ and the Born charges are by perturbation theory, on a shifted 2×2×2 mesh. The spectrum is the DFT code's, of independent electrons on a 2×2×2 mesh, with the empty bands raised by HSE06's shift. Tauc's line is fitted where α is 100,000 to 400,000 per cm. The index is at 1550 nm, from that spectrum alone. The index leaves out the defects' absorption, below the Tauc gap or under 0.25 eV in r²SCAN. From that cut up to the foot of the range of Tauc's fit, or to 0.2 eV above the cut if that is higher, ε₂ is capped by a curve of Tauc's form, (1 − cut/E)², which is scaled to meet the spectrum there, so that ε₂ falls to zero with no step. That shape is a choice. The cut, and the share of ε₂ that the cap keeps, are the whole glass's. A nearly gapless cell's index can be a fifth from the others'. In plain r²SCAN this cell's gap is 0.82 eV at Γ, but 0.76 eV on the spectrum's mesh, so a gap at Γ overstates its band gap.", "check_against_measurements": "None of these values has been checked against measurements.", "atoms_in_the_cell": {"Ga": 18, "Se": 79}, "density_g_per_cm3": 4.436, "youngs_modulus_gpa": null, "mean_coordination": 2.619, "mean_bond_length_angstrom": 2.407, "formation_energy_ev_per_atom": -0.213, "static_dielectric_constant": 9.845, "refractive_index": 2.718, "tauc_gap_ev": 1.143, "bulk_modulus_gpa": null, "shear_modulus_gpa": null, "electronic_dielectric_constant": 7.569, "hse06_gap_between_levels_at_gamma_ev": 1.313, "failures": [], "structure_relaxed_by_dft": {"cubic_cell_side_angstrom": 14.103, "positions_angstrom": {"Ga": [[2.858, 4.741, 11.517], [11.421, 4.798, 0.066], [10.265, 5.74, 3.618], [10.043, 9.618, 6.77], [5.518, 10.715, 7.695], [0.202, 2.44, 5.85], [10.692, 6.532, 7.153], [8.613, 12.788, 9.017], [13.22, 7.377, 1.55], [5.12, 1.699, 13.33], [8.163, 4.171, 0.059], [13.433, 8.793, 8.793], [13.715, 4.089, 2.856], [5.375, 12.51, 10.635], [9.381, 5.605, 10.666], [7.942, 8.69, 9.368], [0.371, 3.362, 9.572], [12.04, 8.84, 12.496]], "Se": [[8.555, 7.716, 7.202], [5.33, 13.824, 3.858], [4.33, 3.988, 9.827], [9.637, 10.43, 4.557], [6.309, 12.965, 8.392], [12.832, 2.242, 4.025], [9.849, 10.534, 0.91], [12.214, 8.433, 6.621], [1.78, 10.275, 6.765], [3.319, 11.933, 13.367], [5.191, 0.853, 11.083], [3.749, 12.175, 4.365], [0.096, 4.309, 7.352], [0.776, 0.442, 7.025], [3.28, 11.888, 7.829], [11.253, 7.278, 0.143], [3.095, 11.893, 10.259], [2.599, 8.426, 1.562], [6.696, 6.301, 3.373], [5.617, 9.112, 9.386], [11.358, 12.085, 4.589], [8.72, 7.558, 3.405], [13.811, 10.992, 0.267], [1.437, 9.211, 3.382], [1.976, 4.577, 3.215], [8.45, 7.621, 11.434], [12.662, 6.259, 3.603], [12.439, 2.136, 10.095], [7.153, 6.321, 0.252], [7.143, 2.734, 3.785], [1.834, 13.359, 3.533], [1.726, 1.422, 12.152], [5.228, 2.163, 6.834], [2.109, 1.683, 9.851], [6.008, 13.101, 1.724], [11.582, 8.205, 10.197], [11.525, 5.751, 9.376], [9.559, 10.602, 8.988], [7.858, 4.702, 9.001], [6.256, 10.39, 5.467], [7.469, 1.511, 10.595], [0.338, 13.037, 5.272], [4.094, 13.922, 0.637], [3.343, 3.54, 6.793], [12.209, 11.872, 10.454], [9.031, 1.294, 3.939], [8.307, 13.798, 5.479], [12.376, 0.405, 13.203], [6.963, 3.499, 5.977], [9.704, 12.845, 1.217], [6.782, 11.632, 12.355], [11.912, 13.715, 1.253], [11.669, 12.444, 6.813], [1.246, 7.397, 9.081], [6.014, 5.432, 10.798], [13.857, 11.18, 8.874], [5.538, 6.708, 5.362], [13.594, 3.984, 0.434], [0.247, 9.352, 12.798], [9.911, 3.949, 12.391], [13.413, 9.739, 2.34], [5.052, 10.465, 13.512], [0.574, 5.066, 11.267], [2.451, 2.744, 4.689], [9.122, 2.654, 8.665], [4.889, 5.839, 0.258], [3.065, 3.043, 13.401], [7.083, 2.102, 0.443], [10.219, 4.677, 5.769], [4.245, 6.691, 12.202], [1.276, 6.511, 0.898], [4.654, 8.793, 4.758], [9.937, 4.02, 1.849], [13.7, 12.937, 12.048], [9.827, 0.046, 7.279], [8.887, 13.811, 11.155], [10.427, 10.609, 12.707], [2.41, 8.092, 7.134], [11.469, 3.247, 8.259]]}}, "notes_on_the_results": {"why_null": "Values of youngs_modulus_gpa, bulk_modulus_gpa and shear_modulus_gpa that aren't known to be sound are left out."}, "run_times": ["melt and quench on a learned NEP in LAMMPS, and an anneal on PET-MAD-S 1.6, of which only 4 hot melts are used here, 6 runs (97 to 104 atoms): 1,029 to 1,109 s each on 4 vCPUs (AMD EPYC).", "r²SCAN+rVV10 dynamics in the DFT code, for one of a quench's four stages, 16 runs (97 to 104 atoms): 178 to 256 s each on one H100.", "r²SCAN+rVV10 relaxation, 4 runs (97 to 104 atoms): 461 to 911 s each on 8 vCPUs (Intel Xeon).", "r²SCAN optical spectrum and HSE06 levels in the DFT code, 4 runs (97 to 104 atoms): 125 to 194 s each on 16 vCPUs (AMD EPYC).", "r²SCAN+rVV10 elastic constants in the DFT code, with the ions' moves proposed by the learned potential PET-MAD-S 1.6, 4 runs (97 to 104 atoms): 212 to 613 s each on 16 vCPUs (AMD EPYC, Intel Xeon).", "r²SCAN response to a field in the DFT code, 2 runs (97 to 103 atoms): 19 to 28 s each on one H100.", "r²SCAN+rVV10 force constants in the DFT code, along moves proposed by the learned potential PET-MAD-S 1.6, 2 runs (97 to 103 atoms): 228 to 296 s each on 16 vCPUs (AMD EPYC, Intel Xeon)."]}